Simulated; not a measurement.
{"formula": "Rh5CuIn4", "space_group": "P4/mmm", "property": "relaxed structure and formation energy", "method": {"name": "r²SCAN", "program": "dft", "known_error": "On alloys and other crystals with few anions or none in our tests, it missed measured formation enthalpies by 0.05 eV per atom and volumes by 1.5% on average. Its competing phases and elements may have used any of our builds. Put on one zero, their energies agreed within 0.13 meV per atom in nine of ten, but about one magnetic run in fifty ended in another state."}, "notes": ["A learned potential took the relaxation's first steps, and DFT finished it. No distortion of lower symmetry was looked for, except any that an order of spins or orbitals brings, so the crystal may be unstable against one.", "The hull is built from a list of measured and predicted phases of these elements, in the same method. Most of those were relaxed by a learned potential and then loosely by DFT, which in a few left the potential's cell as it was.", "In our tests the cohesive energies of 22 transition metals missed by 0.4 eV per atom on average, and a compound carries its elements' errors in proportion.", "The states at the Fermi level are averaged over about 0.1 eV.", "A label such as Rh1 counts that element's sites, in the structure's order.", "The formation energy is relative to fcc Rh, fcc Cu and tetragonal In.", "Our list of phases has no other structure of this formula, so none was compared."], "structure": {"cell": {"a": 3.178, "c": 15.546}, "sites": [["Rh", "1a", 0, 0, 0], ["Rh", "2g", 0, 0, 0.2062], ["Rh", "2g", 0, 0, 0.4117], ["Cu", "1d", 0.5, 0.5, 0.5], ["In", "2h", 0.5, 0.5, 0.1045], ["In", "2h", 0.5, 0.5, 0.3145]], "relaxed_in": "r²SCAN", "before_relaxation": {"source": "a calculated one from the Alexandria database", "space_group": "P4/mmm", "cell": {"a": 3.217, "c": 15.724}, "sites": [["Rh", "1a", 0, 0, 0], ["Rh", "2g", 0, 0, 0.2059], ["Rh", "2g", 0, 0, 0.4112], ["Cu", "1d", 0.5, 0.5, 0.5], ["In", "2h", 0.5, 0.5, 0.1044], ["In", "2h", 0.5, 0.5, 0.3142]]}}, "values": {"formation_energy_eV_per_atom": -0.406, "energy_above_hull_meV_per_atom": 24, "cohesive_energy_eV_per_atom": 4.47, "band_gap_eV": 0.0, "states_at_fermi_level_per_eV_per_atom": 0.39, "unenhanced_sommerfeld_coefficient_mJ_per_K2_per_mol_of_atoms": 0.93, "density_g_per_cm3": 10.97, "volume_Å3_per_atom": 15.7, "magnetic_order": "none", "dimensions_of_bonding": 3, "is_polar": false, "nearest_neighbours_Å": {"Rh–Cu": 2.63, "Rh–In": 2.71}, "neighbours": {"Rh1": "8 In at 2.77 Å and 6 Rh (4 at 3.18 and 2 at 3.21 Å)", "Rh2": "8 In (4 at 2.75 and 4 at 2.81 Å) and 6 Rh (4 at 3.18, 1 at 3.20 and 1 at 3.21 Å)", "Rh3": "4 Cu at 2.63 Å, 4 In at 2.71 Å and 6 Rh (1 at 2.75, 4 at 3.18 and 1 at 3.20 Å)", "Cu": "8 Rh at 2.63 Å and 2 In at 2.88 Å", "In1": "8 Rh (4 at 2.75 and 4 at 2.77 Å) and 6 In (4 at 3.18, 1 at 3.25 and 1 at 3.26 Å)", "In2": "8 Rh (4 at 2.71 and 4 at 2.81 Å), 1 Cu at 2.88 Å and 5 In (4 at 3.18 and 1 at 3.26 Å)"}, "shortest_distances_of_other_pairs_Å": {"Cu–Cu": 3.18}, "lowest_mixture_of_other_formulas": [{"formula": "Rh6CuIn5", "space_group": "Cmmm", "share_of_atoms": 0.96, "formation_energy_eV_per_atom": -0.448, "structure_is_from": "Alexandria"}, {"formula": "Cu", "share_of_atoms": 0.02}, {"formula": "Rh", "share_of_atoms": 0.02}], "energy_above_that_mixture_meV_per_atom": 24}, "notes_on_the_results": {"notes": ["The relaxed crystal is itself among the listed phases, one from Alexandria.", "No lower state came from starting with parallel or opposed spins."]}, "run_times": {"relaxation_and_ground_state": ["The learned potential PET-MAD, first guess at the structure, which DFT may not use (10 atoms): 11 s on 4 vCPUs (AMD EPYC).", "r²SCAN single point, 7 runs (10 atoms): from 13 s (256 k-points, light settings) to 25 s (256 k-points, spin-polarised, light settings) on 4 vCPUs (AMD EPYC), summing to 2.2 min.", "r²SCAN single point, 4 runs (20 atoms, 128 k-points, spin-polarised, light settings): 11 to 17 s each on 16 vCPUs (AMD EPYC), summing to 58 s.", "r²SCAN relaxation (10 atoms, 256 k-points, 4 steps): 6 s on 16 vCPUs (AMD EPYC).", "r²SCAN single point with band energies (10 atoms, 288 k-points, bands at 162 k-points): 11 s on 16 vCPUs (AMD EPYC).", "Together these used 30 vCPU-minutes."]}}